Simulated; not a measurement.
{"formula": "SrCaSn2O6", "space_group": "Pmc2_1", "property": "relaxed structure and formation energy", "method": {"name": "r²SCAN", "program": "dft", "known_error": "On oxides and halides in our tests, it missed measured formation enthalpies by 0.07 eV per atom and volumes by 1% on average. Its competing phases and elements may have used any of our builds. Put on one zero, their energies agreed within 0.13 meV per atom in nine of ten, but about one magnetic run in fifty ended in another state."}, "notes": ["A learned potential took the relaxation's first steps, and DFT finished it. No distortion of lower symmetry was looked for, except any that an order of spins or orbitals brings, so the crystal may be unstable against one.", "The values with spin–orbit coupling rest on a further run, with no atom moved. All the others leave it out.", "The hull is built from a list of measured and predicted phases of these elements, in the same method. Most of those were relaxed by a learned potential and then loosely by DFT, which in a few left the potential's cell as it was.", "A label such as O1 counts that element's sites, in the structure's order.", "The formation energy is relative to fcc Sr (ferromagnetic in r²SCAN, unlike the real metal; the moments lower that metal by about 8 meV per Sr atom), fcc Ca, grey Sn and O₂ molecules.", "Our list of phases has no other structure of this formula, so none was compared.", "The gap in r²SCAN is typically 20 to 30% too narrow, by our tests."], "structure": {"cell": {"a": 8.005, "b": 5.616, "c": 5.712}, "sites": [["Sr", "2a", 0, 0.239, 0], ["Ca", "2b", 0.5, 0.2577, 0.0863], ["Sn", "4c", 0.2545, 0.2491, 0.5389], ["O", "2a", 0, 0.324, 0.5545], ["O", "2b", 0.5, 0.1536, 0.5022], ["O", "4c", 0.2125, 0.0443, 0.2457], ["O", "4c", 0.3022, 0.4547, 0.8321]], "relaxed_in": "r²SCAN", "before_relaxation": {"source": "a calculated one from the Open Quantum Materials Database", "space_group": "Pmc2_1", "cell": {"a": 8.02, "b": 5.623, "c": 5.735}, "sites": [["Sr", "2a", 0, 0.2375, 0], ["Ca", "2b", 0.5, 0.2595, 0.092], ["Sn", "4c", 0.2547, 0.2493, 0.5426], ["O", "2a", 0, 0.3294, 0.5609], ["O", "2b", 0.5, 0.1477, 0.5016], ["O", "4c", 0.2093, 0.0458, 0.2485], ["O", "4c", 0.3053, 0.453, 0.8372]]}}, "values": {"formation_energy_eV_per_atom": -2.48, "energy_above_hull_meV_per_atom": 11, "cohesive_energy_eV_per_atom": 5.22, "band_gap_eV": 2.9, "gap_is_direct": false, "least_direct_gap_eV": 3.0, "density_g_per_cm3": 5.96, "volume_Å3_per_atom": 12.84, "magnetic_order": "none", "formation_energy_with_spin_orbit_eV_per_atom": -2.475, "band_gap_with_spin_orbit_eV": 2.9, "least_direct_gap_with_spin_orbit_eV": 3.01, "dimensions_of_bonding": 3, "is_polar": true, "nearest_neighbours_Å": {"Sn–O": 2.05, "Ca–O": 2.36, "Sr–O": 2.46}, "neighbours": {"Sr": "10 O at 2.46 to 3.20 Å [2 more O at 3.52 Å]", "Ca": "8 O at 2.36 to 2.75 Å", "Sn": "6 O at 2.05 to 2.08 Å [SnO₆ octahedron, angles 86 to 93°]", "O1": "2 Sn at 2.08 Å (156° apart) and 4 Sr (2 at 2.47 to 2.59 and 2 at 3.18 to 3.20 Å)", "O2": "2 Sn at 2.05 Å (147° apart) and 2 Ca at 2.36 and 2.45 Å", "O3": "2 Sn at 2.06 Å (153° apart), 2 Sr at 2.46 and 2.74 Å and 1 Ca at 2.75 Å", "O4": "2 Sn at 2.07 and 2.08 Å (151° apart), 2 Ca at 2.42 and 2.66 Å and 1 Sr at 2.87 Å"}, "shortest_distances_of_other_pairs_Å": {"Ca–Sn": 3.25, "Sr–Sn": 3.33, "Sr–Sr": 3.92, "Sn–Sn": 3.93, "Ca–Ca": 3.95}, "lowest_mixture_of_other_formulas": [{"formula": "CaSnO3", "space_group": "Pnma", "share_of_atoms": 0.5, "formation_energy_eV_per_atom": -2.5, "structure_is_from": "the Materials Project"}, {"formula": "SrSnO3", "space_group": "Pnma", "share_of_atoms": 0.5, "formation_energy_eV_per_atom": -2.482, "structure_is_from": "the Materials Project"}], "energy_above_that_mixture_meV_per_atom": 11}, "notes_on_the_results": {"notes": ["Through its 10 O, Sr shares faces with 2 Sr and 4 Sn, edges with 2 Sr, 2 Ca and 4 Sn, and corners with 4 Sr and 4 Ca. Through its 8 O, Ca shares faces with 2 Sn, edges with 2 Sr, 2 Ca and 4 Sn, and corners with 4 Sr, 2 Ca and 2 Sn. Through its 6 O, Sn shares faces with 2 Sr and 1 Ca, edges with 2 Sr and 2 Ca, and corners with 1 Ca and 6 Sn (Sn–O–Sn 147 to 156°).", "No moments survive from a start with parallel spins.", "The band gap is indirect, from the zone-boundary point k = (0, 0.5, 0.5) to Γ. The least direct gap lies at Γ. Here k is in the reciprocal axes of the conventional cell."]}, "run_times": {"relaxation_and_ground_state": ["The learned potential PET-MAD, first guess at the structure, which DFT may not use (20 atoms): 19 s on 4 vCPUs (AMD EPYC).", "r²SCAN single point, 3 runs (20 atoms): from 12 s (24 k-points) to 28 s (150 k-points) on 4 vCPUs (AMD EPYC), summing to 62 s.", "r²SCAN relaxation (20 atoms, 36 k-points, 4 steps): 18 s on 4 vCPUs (AMD EPYC).", "r²SCAN single point with band energies (20 atoms, 36 k-points, bands at 72 k-points): 12 s on 16 vCPUs (AMD EPYC).", "r²SCAN single point with band energies (20 atoms, 36 k-points, bands at 15 k-points): 17 s on 4 vCPUs (AMD EPYC).", "r²SCAN+SOC single point with band energies (20 atoms, 24 k-points, bands at 14 k-points): 19 s on 16 vCPUs (AMD EPYC).", "Together these used 16 vCPU-minutes."]}}